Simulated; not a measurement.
{"formula": "RbAuPuS3", "space_group": "Cmcm", "property": "refractive index and optical absorption", "method": {"name": "r²SCAN+rVV10 by independent particles, moved to HSE06's gap, without excitons, local fields, phonons or spin–orbit coupling", "program": "dft", "known_error": "We have no test on magnets, and in our tests on 54 other crystals with direct gaps over 1.2 eV, it missed the refractive index measured below the gap by 3% on average."}, "notes": ["Spin–orbit coupling, which is left out, splits a partly filled f shell, and may change the gap and this spectrum markedly.", "The onsets share the error of HSE06's gap. We have no test on such magnets, and in our tests on four magnetic dioxides of actinides HSE06 missed the measured gap by 0.3 eV on average.", "The remaining notes are on the crystal's structure and ground state.", "A partly filled 5f shell has several states in r²SCAN, and a calculation can end in one that is up to 0.1 eV per atom above the lowest, with another gap and another ranking of the magnetic orders.", "r²SCAN puts the filled 5f levels of plutonium too high and the empty ones too low, so the real gap may be much wider than r²SCAN's.", "r²SCAN+rVV10 can choose the wrong magnetic order, or give one to a crystal that really has none."], "caution": "Some of these results are doubtful; see the notes after them.", "structure": {"cell": {"a": 4.09, "b": 14.435, "c": 10.345}, "sites": [["Rb", "4c", 0, 0.2622, 0.25], ["Au", "4c", 0, 0.5609, 0.25], ["Pu", "4a", 0, 0, 0], ["S", "4c", 0, 0.9438, 0.25], ["S", "8f", 0, 0.3775, 0.536]], "relaxed_in": "r²SCAN+rVV10", "starting_structure": "a calculated one from the Alexandria database"}, "values": {"refractive_index_at_long_wavelengths": 2.71, "electronic_permittivity": 7.37, "refractive_index_at_589_nm": 2.49, "refractive_index_at_589_nm_by_polarisation": {"along a": 2.64, "along b": 2.49, "along c": 2.72}, "birefringence_at_long_wavelengths": 0.728, "birefringence_at_589_nm": 0.231, "abbe_number": null, "onset_of_direct_absorption_at_1_per_μm_eV": 1.52, "onset_above_band_gap_eV": 0.16, "onset_of_direct_absorption_at_10_per_μm_eV": 1.67, "direct_absorption_at_589_nm_per_μm": 32, "efficiency_of_an_ideal_solar_cell_0.5_μm_thick_by_direct_absorption_percent": 27.7}, "ground_state": {"method": "r²SCAN+rVV10", "program": "dft", "energy_above_hull_meV_per_atom": 0, "magnetic_order": "antiferromagnetic", "kind_of_order_is_decided_in_this_method": false}, "notes_on_the_results": {"notes": ["Every transition is moved up by 0.83 eV, which makes the least direct gap 1.43 eV, as in HSE06. The band gap in HSE06 is 1.35 eV, and without phonons nothing is absorbed between the two.", "The transition across r²SCAN+rVV10's least direct gap is forbidden or nearly so: its Kane energy 2|p|²/m is under 0.01 eV. The first transition at that point whose mean Kane energy is 1 eV or more lies 2.76 eV higher.", "Some polarisation reaches 1 per μm at 1.50 eV, and at 1.97 eV all of them do, a spread of 0.47 eV. By axis, it is first reached at 1.50 eV along a, 1.97 eV along b and 1.53 eV along c.", "Up to 8 eV, the mean ε₂, smoothed by 0.1 eV, has peaks of 8.2 at 2.1 eV, 5.7 at 4.8 eV, 6.3 at 5.6 eV and 5.5 at 6.5 eV.", "Light of 589 nm lies above the direct gap, so the index there is the real part of a complex one, which we haven't tested and which can change fast with the wavelength. The mean index doesn't rise from 656 nm to 486, where it is 3.48 and 2.01, so it has no Abbe number.", "Sunlight (AM1.5G) offers 34.5 mA/cm² above the band gap of 1.35 eV, of which a film 500 nm thick on a mirror, with no reflection at its front, absorbs 28.6 by direct transitions. With only the radiative loss of a perfect absorber with that gap, a film's efficiency would be 27.7%. That is as uncertain as the absorption near the edge.", "The shift exceeds the gap that it corrects, so the strength of the absorption near the edge is uncertain. Where that absorption is strong, the index is uncertain too, even at long wavelengths. In a magnet one shift for all transitions is crude, and those within an ion's own shell, which colour many such crystals, are missing. With Pu, spin–orbit coupling could lower the edge by anything from almost nothing to about 1.2 eV, and no value from this spectrum is corrected for that. If p, d or f levels of Au and Pu form a band edge, spin–orbit coupling mixes them, which can brighten a weak or forbidden transition, though not one that parity forbids, and can shrink the spread between polarisations. r²SCAN+rVV10 misplaces the f levels of Pu, so the transitions from or to them are unreliable.", "The remaining notes are on the crystal's structure and ground state.", "The ground state's moments on plutonium are the spins alone, without the orbital moments that spin–orbit coupling brings. The real moments on plutonium, and their order, may be quite different, or they may vanish.", "The magnetic order is undecided, since the lowest states are too close to rank with confidence."]}, "run_times": {"this_property": ["HSE06 single point with band energies, 2 runs (24 atoms, 12 k-points, bands at 5 k-points, spin-polarised): 8.8 to 16 min each on 32 vCPUs (Intel Xeon).", "PBEsol+U single point, 2 runs (24 atoms, 6 k-points, spin-polarised): 24 to 27 s each on 4 vCPUs.", "PBEsol+U single point (24 atoms, 6 k-points, spin-polarised): 26 s on 16 vCPUs (AMD EPYC).", "PBEsol+U search for the lowest filling of the orbitals (24 atoms, 6 k-points, spin-polarised, light settings): 3.1 min on 4 vCPUs (Intel Xeon).", "r²SCAN+rVV10 single point with independent-particle optics, 2 runs (24 atoms, 72 k-points, spin-polarised): 48 s (1 k-point for the optics, 84 empty bands) and 18 min (159 empty bands, k·p interpolation between the k-points) on 16 vCPUs (AMD EPYC).", "Together these used 19 vCPU-hours."]}}